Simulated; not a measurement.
{"formula": "BaCu2Ga3", "space_group": "P6/mmm", "property": "plasma frequency and Fermi velocity", "method": {"name": "r²SCAN", "program": "The DFT code and BoltzTraP2 26.3.1", "known_error": "In our tests on 28 metals, its plasma frequencies missed the measured ones by 13% in the median and were mostly too high, most of all in the magnets Fe and FeSn, at 1.7 and 2.6 times the measured."}, "notes": ["BoltzTraP2 interpolated the bands from 896 irreducible k-points. The sums over the Fermi surface are at 300 K, without spin–orbit coupling. The plasma frequency is Drude's, unscreened. All electrons are taken to have one mean free path λ, which isn't calculated. Correlations that make electrons heavier are left out."], "caution": "The crystal's structure or ground state is in some doubt; see the notes after the results.", "values": {"plasma_frequency_eV": 5.66, "rms_fermi_velocity_1e5_m_per_s": 8.36, "resistivity_times_mean_free_path_1e-16_ohm_m2": 13.4, "lowest_plasma_frequency_eV": 5.56, "highest_plasma_frequency_eV": 5.86, "resistivity_times_mean_free_path_along_best_axis_1e-16_ohm_m2": 12.8, "resistivity_times_mean_free_path_along_worst_axis_1e-16_ohm_m2": 13.7}, "structure": {"cell": {"a": 5.615, "c": 4.135}, "sites": [["Ba", "1a", 0, 0, 0], ["Cu", "2c", "1/3", "2/3", 0], ["Ga", "3g", 0.5, 0, 0.5]], "relaxed_in": "r²SCAN", "starting_structure": "a calculated one from the Alexandria database"}, "ground_state": {"method": "r²SCAN", "program": "dft", "energy_above_hull_meV_per_atom": 96, "magnetic_order": "none"}, "notes_on_the_results": {"notes": ["The plasma frequency is 5.56 eV in the ab plane and 5.86 along c, with a root mean square of 5.66. On their own k-mesh, these sums have 0.33 states per eV and atom at the Fermi level.", "The resistivity times λ is 13.7 × 10⁻¹⁶ Ω m² in the ab plane and 12.8 along c, with a harmonic mean of 13.4.", "The remaining notes are on the crystal's structure and ground state.", "The crystal lies 96 meV per atom above another structure of this formula, one from OQMD in space group Cmcm."]}, "run_times": {"this_property": ["r²SCAN single point with band energies, 2 runs (6 atoms, 490 k-points): 7 s (bands at 171 k-points) and 8 s (bands at 72 k-points) on 4 vCPUs (AMD EPYC).", "r²SCAN single point with band energies, 5 runs (6 atoms, 490 k-points): from 7 s (bands at 320 k-points) to 17 s (bands at 896 k-points) on 16 vCPUs (Intel Xeon), summing to 61 s.", "BoltzTraP2, band interpolation and Boltzmann transport, 4 runs (6 atoms): from 7 s (5 bands, 396 irreducible k-points) to 10 s (5 bands, 896 irreducible k-points) on 4 vCPUs (AMD EPYC), summing to 35 s.", "Together these used 20 vCPU-minutes."]}}